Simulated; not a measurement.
{"formula": "PtSi", "space_group": "Pnma", "property": "relaxed structure and ground state", "method": {"name": "HSEsol", "program": "dft", "in_general": "The crystal is relaxed with density functional theory in a plane-wave PAW code, using HSEsol, a hybrid of PBEsol with a quarter of exact exchange at short range, with spin. DFT starts from a learned potential's guess (PET-MAD or PET-OMat) where that lies near the starting structure, and from the starting structure too where the guess goes far. A few collinear magnetic orders are tried wherever a moment survives, and the relaxation keeps the starting symmetry unless such an order lowers it. All this is at 0 K, for perfectly ordered crystals, without zero-point energy, spin–orbit coupling, a Hubbard U or long-range dispersion forces. Here r²SCAN relaxes each crystal first and searches its magnetic orders. HSEsol then relaxes it again on a coarser k-mesh, and its energy is corrected to the usual mesh by the change that r²SCAN shows between the two. In HSE06, where we tested it, that leaves an error of about 2 meV per atom in an insulator, and up to 20 in a metal. Where both functionals give a crystal no moments and a gap of over 0.15 eV, and r²SCAN shows that the coarser mesh displaces its structure, that is corrected in the same way.", "caveats": ["HSEsol keeps HSE06's screening length, which HSE06's authors chose partly by its agreement with 13 solids' measured band gaps."]}, "notes": ["HSEsol began from r²SCAN's result, and ran on a coarser k-mesh. Its energy is corrected to the usual mesh by the change that r²SCAN shows between the two, which in a metal leaves it uncertain by 5 to 20 meV per atom."], "structure": {"cell": {"a": 5.585, "b": 3.549, "c": 5.917}, "sites": [["Pt", "4c", 0.0044, 0.25, 0.1921], ["Si", "4c", 0.3226, 0.25, 0.9185]], "relaxed_in": "HSEsol", "starting_structure": "a measured one from the Crystallography Open Database", "before_relaxation": {"space_group": "Pnma", "cell": {"a": 5.577, "b": 3.587, "c": 5.916}, "sites": [["Pt", "4c", 0.0044, 0.25, 0.1922], ["Si", "4c", 0.323, 0.25, 0.917]]}}, "values": {"volume_Å3_per_atom": 14.66, "density_g_per_cm3": 12.64, "formation_energy_eV_per_atom": -0.824, "band_gap_eV": 0.0, "magnetic_order": "none"}, "measured": ["Measured at an unlisted temperature: a = 5.577 Å, b = 3.587 Å and c = 5.916 Å (Graeber et al., Acta Crystallographica B 29, 1991, 1973; COD 2106969). The relaxed volume is 0.9% smaller. In the measured cell, the relaxed fractional coordinates put every atom within 0.01 Å of its measured place."], "notes_on_the_results": {"notes": ["Relaxed PtSi: space group Pnma, 8 atoms in the primitive cell, 14.66 Å³ per atom, 12.64 g/cm³", "Neighbours: Pt has 6 Si at 2.40 to 2.63 Å and 4 Pt at 2.88 Å. Si has 6 Pt at 2.40 to 2.63 Å and 2 Si at 2.83 Å.", "Formation energy: −0.824 eV per atom, from fcc Pt (space group Fm-3m, ferromagnetic in the lowest state that our search found in HSEsol, unlike the real metal) and Si (space group Fd-3m).", "Magnetism: no moments. No lower state with moments came from a search in r²SCAN, or from a start with high spins in HSEsol.", "r²SCAN had relaxed the crystal to 15.08 Å³ per atom.", "Band gap (HSEsol): none, so it is a metal."]}, "run_times": {"this_calculation": ["r²SCAN single point, 7 runs (8 atoms): from 6 s (108 k-points) to 15 s (720 k-points) on 4 vCPUs (Intel Xeon), summing to 74 s.", "r²SCAN relaxation, 2 runs (8 atoms): 12 s (756 k-points, 5 steps) and 13 s (320 k-points, 6 steps) on 16 vCPUs (Intel Xeon).", "HSEsol single point, 3 runs (8 atoms, 108 k-points): from 35 s to 76 s (spin-polarised) on 16 vCPUs (Intel Xeon), summing to 3.0 min.", "HSEsol relaxation (8 atoms, 108 k-points, 6 steps): 3.5 min on 16 vCPUs (Intel Xeon).", "Together these used 1.9 vCPU-hours."]}}